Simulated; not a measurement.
{"formula": "TiFeIrAl", "space_group": "F-43m", "property": "point defect", "of": {"defect": "interstitial H"}, "method": {"name": "HSE06 supercell at one k-point, with the atoms held where r²SCAN left them after a search in PBEsol, and corrected for its size", "program": "VASP 6.6.1, with our DFT code for the band gap and the permittivities, and pydefect 0.10.1 for the correction", "known_error": "Hydrogen's levels were 0.09 eV from measured ones on average in eight semiconductors."}, "notes": ["Only its likeliest places were calculated, so a lower one may have been missed. Only the nearest neighbours are listed, so longer bonds may be left out.", "HSE06 may make the gap of a non-magnetic compound of Fe far too wide, as it does pyrite's by over 1 eV, so levels may lie nearer one edge or both than is given.", "The remaining notes are on the crystal's structure and ground state.", "In an intermetallic compound, boride, carbide or silicide of a transition metal, the gap in r²SCAN can be too wide as well as too narrow."], "structure": {"cell": {"a": 5.946}, "sites": [["Ti", "4a", 0, 0, 0], ["Fe", "4c", 0.25, 0.25, 0.25], ["Ir", "4d", 0.75, 0.75, 0.75], ["Al", "4b", 0.5, 0.5, 0.5]], "relaxed_in": "r²SCAN", "starting_structure": "a calculated one from the Open Quantum Materials Database"}, "values": {"host_band_gap_eV": 1.62, "stable_charges": [1, 0], "transition_levels": [{"charges": "+1/0", "above_valence_band_eV": 0.69, "below_conduction_band_eV": 0.93}]}, "ground_state": {"method": "r²SCAN", "program": "our DFT code", "energy_above_hull_meV_per_atom": 0, "magnetic_order": "none"}, "notes_on_the_results": {"notes": ["Charges from +1 to −1 were calculated, in a supercell of 64 atoms whose images lie 10.3 Å apart. There, at one mean-value k-point, away from Γ, VASP relaxed 13 defect structures with PBEsol, and then, with r²SCAN, the best at each charge that the defect held. A relaxation stops, often at its first step in the second functional, once it is predicted to gain under 4 meV more in the first or 8 meV in the second, and that gain is counted. One that runs out of steps may have up to 50 meV left. The size correction (after Kumagai and Oba) uses a static permittivity of 45.", "VASP then ran HSE06 on two of the defect's structures and on the perfect cell, with the atoms held. Those are the states that were stable in r²SCAN or might become so, and the hybrid hasn't tested any other charge. The valence-band top is the perfect cell's highest level, moved by r²SCAN's step from its k-point to the true top, and the gap of 1.6 eV is HSE06's by our DFT code. These values leave out spin–orbit coupling, which narrows the ground state's gap by 0.02 eV.", "As the Fermi level rises through the gap, the defect's charge goes from +1 to 0. (+1/0) lies 0.69 eV above the valence-band top and 0.93 eV below the conduction-band bottom. No negative state was found to be stable in the gap.", "Counting from the valence-band top, the study from r²SCAN's energies, in the same gap, has (+1/0) shallow, under 0.01 eV from the conduction-band bottom by a hydrogen-like model.", "At a charge of +1, it has 1 Fe at 1.56 Å, 1 Ir at 1.70 Å and 1 Al at 1.89 Å. At a charge of 0, with one unpaired electron and 60% of the atoms' spin on two Fe, it has 1 Fe at 1.56 Å, 1 Ir at 1.70 Å and 1 Al at 1.89 Å."]}, "run_times": {"this_property": ["Our DFT code, r²SCAN single point (4 atoms, 6×6×6 k-mesh): 3 s on 4 vCPUs (AMD EPYC).", "Our DFT code, HSE06 single point with band energies (4 atoms, 7×7×7 k-mesh, bands at 1 k-point): 18 s on 16 vCPUs (Intel Xeon).", "Our DFT code, r²SCAN single point with band energies (4 atoms, 7×7×7 k-mesh, bands at 4 k-points): 3 s on 4 vCPUs (AMD EPYC).", "Our DFT code, r²SCAN DFPT Γ-point phonons, permittivity and Born charges with their ground state (4 atoms, 9×9×9 k-mesh, 14×14×14 k-mesh for the density and further k-points of its own for the field's response): 46 s on 4 vCPUs (AMD EPYC).", "pydefect, finite-size charge corrections, 13 runs: 1 to 3 s each on 4 vCPUs (AMD EPYC), summing to 25 s.", "Its runs, timed or not, include those on the perfect crystal, and the semilocal search for the defect's structures."]}}